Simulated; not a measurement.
{"formula": "V5Cr3", "space_group": "P4/mmm", "property": "magnetocrystalline anisotropy and orbital moments", "method": {"name": "r²SCAN with spin–orbit coupling, in the projected form, by second variation, summed by tetrahedra", "program": "dft", "known_error": "On 20 ferromagnetic metals in our tests, given their measured structures and orders, it had the measured easy direction for 16 and the anisotropy constant within a factor of two for 10, but another order can reverse its sign. r²SCAN has no unique form for spins that can tilt. On 60 random magnets with small cells, in the DFT code but with smearing, older PAW data and coarser k-meshes, the spin–orbit part in its multicollinear form, which we trust less, differed from the projected form's by a median of 21%, and had the other sign for 6. In the projected form, second variation came within 10% of self-consistent runs for 56 of the 58 of those that had both."}, "notes": ["The anisotropy is for 0 K, and includes the dipolar energy. We haven't tested the orbital moments against measurements.", "The remaining notes are on the crystal's structure and ground state.", "r²SCAN can give a metal moments that are too large, or that the real one lacks, and can choose the wrong order."], "values": {"anisotropy_constant_MJ_per_m3": -0.072, "anisotropy_energy_meV_per_magnetic_atom": -0.011, "easy_plane_at_right_angles_to": "c", "direction_is_clear_of_the_k_point_error": true, "spin_magnetisation_T": 0.13, "orbital_moments_μB": {"spins along c": {"V1": -0.011, "V2": -0.005, "V3": -0.006, "Cr1": -0.007, "Cr2": -0.008}, "spins along a": {"V1": -0.01, "V2": -0.005, "V3": -0.004, "Cr1": -0.006, "Cr2": -0.007}}}, "structure": {"cell": {"a": 2.926, "c": 11.807}, "sites": [["V", "1a", 0, 0, 0], ["V", "2g", 0, 0, 0.2452], ["V", "2h", 0.5, 0.5, 0.3784], ["Cr", "1b", 0, 0, 0.5], ["Cr", "2h", 0.5, 0.5, 0.1249]], "relaxed_in": "r²SCAN", "starting_structure": "a calculated one from the Open Quantum Materials Database"}, "ground_state": {"method": "r²SCAN", "program": "dft", "energy_above_hull_meV_per_atom": null, "magnetic_order": "ferrimagnetic"}, "notes_on_the_results": {"notes": ["In the calculated order, spins are opposed in all of the Cr2–V1 pairs at 2.54 Å and in none of the Cr1–Cr1 pairs at 2.93 Å. An element's sites are numbered as they come in the structure. The real crystal's pattern can be another.", "Spin–orbit coupling is added to the collinear state by second variation. In r²SCAN the spin moments within atomic spheres are V1 −0.81, V2 −0.37, V3 −0.35, Cr1 1.02, Cr2 1.25 μB. The magnetic atoms are taken to be those of V1, Cr1 and Cr2.", "The spins lie in the plane at right angles to c. Along c they cost 0.0113 meV per magnetic atom more, so K = −0.072 MJ/m³, to within about 0.005 from the k-points and how they are summed.", "In meV per magnetic atom, the energy along a less that along c is made of −0.0053 from spin–orbit coupling in second variation with smearing, +0.0005 from removing the smearing and −0.0065 from the dipolar fields between the atoms (without a sample's shape). Half the change in each element's spin–orbit energy is V −0.0023, Cr −0.0032. That splits what two elements cause together equally between them, and would add up to the first part if second order were exact.", "Orbital moments are means over a site's atoms, projected on orthogonalised (Löwdin) atomic orbitals, in second variation, and positive where parallel to the atom's spin.", "The anisotropy field 2|K|/M would be 1.37 T, but no field, magnetic hardness or energy product is given as a value where μ₀M is under 0.2 T.", "The dipolar part is summed over the spin density of the run without spin–orbit coupling. It leaves out each atom's field on itself, taking an atom to be all the points that lie nearest to it. With touching spheres as the atoms, it would be −0.0062 meV per magnetic atom, in place of −0.0065.", "In its projected form, r²SCAN sees the spin density only along the direction that is being tested, so a tilt of the spins away from that direction has no exchange field.", "The finest k-mesh has 3,200 points. The directions' energies are summed on it by tetrahedra, which have no smearing but converge more slowly with the k-mesh. The density, the spin and orbital moments and the elements' shares have a Gaussian smearing of 0.1 eV. The PAW data and the cutoff, of 528 eV, are the defaults of the DFT code.", "The remaining notes are on the crystal's structure and ground state.", "The energy above the hull isn't given."]}, "run_times": {"this_property": ["r²SCAN single point (8 atoms, 400 k-points, spin-polarised): 23 s on 4 vCPUs (Intel Xeon).", "NumPy and SciPy, dipolar sum over the spin density: 5 s on 4 vCPUs (Intel Xeon).", "r²SCAN single point with force-theorem magnetic anisotropy, continued from the converged state (8 atoms, 400 k-points, 3,200-point k-mesh for the non-self-consistent bands, spin-polarised): 2.9 min on 4 vCPUs (Intel Xeon).", "Together these used 14 vCPU-minutes."]}}